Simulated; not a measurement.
{"material": "TiGe₂ on 6H-SiC(000-1)", "family": "contacts to silicon carbide", "design": {"semiconductor": "6H-SiC", "face": "(000-1)", "contact": "TiGe2"}, "name": "TiGe₂ on 6H-SiC(000-1)", "semiconductor": "6H-SiC", "semiconductor_face": "(000-1)", "contact": "TiGe2", "contact_structure": "C54", "contact_space_group": "Fddd", "spin": "none, so any magnetic order is left out", "terminating_element": null, "segregated_element": null, "method": "Periodic cells of alternating semiconductor and contact, each with two interfaces and its own orientation of the contact, which takes the strain. The learned potential PET-MAD chose each cell's endings and arrangement. Our DFT code then relaxed all but the semiconductor's middle in r²SCAN (PAW, 480 eV). A barrier joins r²SCAN's Fermi level to the bulk's HSE06 band edges through the electrostatic potential in that middle, with spin–orbit coupling in the valence edge. It is the named face's, and the interface energy is the mean of that face's and the opposite one's. The interface energy is against the bulk semiconductor and the strained contact, whose strain energy is the learned potential's, at the chemical potentials given, which are in the middle of any range that is left free, and against the pure element for any added atoms. That with no reservoir has each cell at the potentials that favour it least, of those that the two crystals allow. A relaxation has settled once its forces are under 0.12 eV/Å and the next step promises under 0.03 eV, or once they are under 0.35 eV/Å and two steps have gained under 0.03 eV.", "check_against_measurements": {"summary": "This method failed its comparison with measurements on such contacts. Against 8 published barriers of cleanly laid or reacted contacts on bare 6H-SiC, it was 0.39 eV off (root mean square), and 0.18 eV too high on average. Seven more, on oxygen-covered 3C-SiC, were 0.71 eV too low. Over all 15, the difference between two contacts was 0.51 eV off, which is worse than the 0.41 eV of predicting none, and had the right sign in only 12 of 23 pairs that differ by 0.2 eV or more. Most compounds, and interface energies, are unchecked. The calculated gaps are 0.11 to 0.14 eV under the measured ones in Hara's thesis (Kyoto University). So these values are this method's, and aren't known to be a real contact's.", "properties": {}}, "notes": ["on this polar face the barrier is rough, as the potential's slope in the semiconductor's middle is followed in a straight line to the face", "every interface is clean and at 0 K; the search lets the outer 3 to 4 Å of each crystal mix, which for a reactive metal can take up most or all of the contact, as that may be only 11 Å thick", "the search is short and can miss the lowest arrangement, and the barriers have no image lowering or band bending", "the k-mesh is shifted to leave out the zone's centre, so states at a band's very edge aren't sampled; a negative barrier means that the Fermi level lies in the band, and its size is rough", "VASP supplied the band edges' small steps from the k-mesh to the true extrema, and the spin–orbit shift", "the search could add or remove outer atoms, so the element that meets the contact needn't be the one that usually ends this face"], "electron_barrier_eV": 1.05, "hole_barrier_eV": 1.86, "hse06_band_gap_eV": 2.91, "interface_energy_J_per_m2": 1.34, "interface_energy_with_no_reservoir_J_per_m2": 1.95, "values_are": "means over the cells", "cells_without_a_result": 0, "barrier_standard_error_eV": 0.19, "barrier_standard_error_is": "from the 0.27 eV by which such a contact's cells usually scatter", "chemical_potentials_against_the_elements_eV": {"Si": -0.36, "C": -0.36, "Ti": -0.6, "Ge": -0.3}, "cells": [{"contact_face": "(010)", "contact_strains_percent": [5.8, 5.5], "area_angstrom2": 24.6, "formula": "C27Ge12Si27Ti10", "electron_barrier_eV": 1.13, "hole_barrier_eV": 1.78, "interface_energy_J_per_m2": 1.0, "rough_electron_barrier_at_the_opposite_face_eV": 0.99, "k_mesh": [6, 6, 1], "largest_force_eV_per_angstrom": 0.104, "relaxation_settled": true, "thickest_mixed_layer_angstrom": 0.0, "contact_atoms": 22, "contact_atoms_over_3.6_angstrom_from_the_semiconductors": 15, "structure_from_the_learned_potential": {"lattice_angstrom": [[4.615, 2.664, 0.0], [-4.615, 2.664, 0.0], [-0.957, -0.578, 37.799]], "species": ["Ti", "Ge", "Ge", "Ti", "Ti", "Ti", "Si", "Si", "Si", "C", "C", "C", "Si", "Si", "Si", "C", "C", "C", "Si", "Si", "Si", "C", "C", "C", "Si", "Si", "Si", "C", "C", "C", "Si", "Si", "Si", "C", "C", "C", "Si", "Si", "Si", "C", "C", "C", "Si", "Si", "Si", "C", "C", "C", "Si", "Si", "Si", "C", "C", "C", "Si", "Si", "Si", "C", "C", "C", "Ti", "Ti", "Ge", "Ge", "Ti", "Ge", "Ge", "Ti", "Ge", "Ge", "Ti", "Ge", "Ge", "Ti", "Ge", "Ge"], "cartesian_positions_angstrom": [[1.519, 3.553, -14.972], [3.849, 2.243, -14.336], [-0.826, 2.253, -14.087], [1.507, 0.908, -12.733], [0.06, 3.613, -12.221], [3.019, 3.5, -12.216], [0.045, 1.751, -10.386], [-1.585, 4.41, -10.368], [-3.075, 1.836, -10.356], [3.078, 3.555, -9.792], [-0.002, 3.554, -9.792], [1.535, 0.894, -9.686], [3.078, 3.555, -7.883], [-0.0, 3.554, -7.882], [1.537, 0.892, -7.826], [-1.532, 2.663, -7.255], [1.539, 2.676, -7.255], [-0.007, 5.327, -7.255], [-1.533, 2.663, -5.348], [-0.004, -0.002, -5.348], [1.54, 2.67, -5.349], [1.539, 0.888, -4.73], [-1.538, 0.889, -4.722], [0.001, 3.553, -4.722], [1.538, 0.888, -2.831], [-1.538, 0.888, -2.831], [0.0, 3.553, -2.831], [0.0, 1.776, -2.204], [1.538, 4.441, -2.204], [-1.538, 4.441, -2.204], [0.0, 1.776, -0.317], [1.538, 4.441, -0.317], [-1.538, 4.441, -0.317], [-1.538, 2.664, 0.307], [0.0, 0.0, 0.307], [1.538, 2.664, 0.307], [-1.538, 2.664, 2.2], [0.0, 0.0, 2.2], [1.538, 2.664, 2.2], [0.0, 1.776, 2.831], [1.538, 4.441, 2.831], [-1.538, 4.441, 2.831], [-0.0, 1.774, 4.714], [1.538, 4.438, 4.718], [-1.539, 4.439, 4.716], [1.538, 0.888, 5.347], [-1.537, 0.885, 5.349], [-0.002, 3.549, 5.346], [-0.001, 3.547, 7.226], [1.536, 0.888, 7.227], [-1.535, 0.882, 7.23], [-1.546, 2.658, 7.85], [-4.604, 2.653, 7.853], [1.536, 2.671, 7.856], [-1.611, 2.662, 9.735], [0.03, 5.261, 9.746], [1.57, 2.71, 9.748], [3.13, 3.51, 10.379], [1.532, 0.937, 10.402], [-0.06, 3.521, 10.426], [-0.026, 1.789, 11.663], [-1.616, 4.345, 12.162], [-2.016, 1.618, 13.189], [-4.113, 2.931, 13.65], [0.575, 2.928, 14.334], [-1.725, 4.277, 14.993], [-1.691, 1.67, 15.776], [-4.047, 2.996, 16.411], [0.627, 2.992, 17.092], [-1.686, 4.307, 17.882], [-1.736, 1.645, 18.506], [-4.011, 3.036, 19.188], [0.609, 3.027, 20.009], [-1.726, 4.308, 20.686], [-1.658, 1.638, 21.225], [-4.018, 2.98, 22.131]]}, "structure_relaxed_in_r2scan": {"lattice_angstrom": [[4.615, 2.664, 0.0], [-4.615, 2.664, 0.0], [-0.928, -0.569, 37.946]], "species": ["Ti", "Ge", "Ge", "Ti", "Ti", "Ti", "Si", "Si", "Si", "C", "C", "C", "Si", "Si", "Si", "C", "C", "C", "Si", "Si", "Si", "C", "C", "C", "Si", "Si", "Si", "C", "C", "C", "Si", "Si", "Si", "C", "C", "C", "Si", "Si", "Si", "C", "C", "C", "Si", "Si", "Si", "C", "C", "C", "Si", "Si", "Si", "C", "C", "C", "Si", "Si", "Si", "C", "C", "C", "Ti", "Ti", "Ge", "Ge", "Ti", "Ge", "Ge", "Ti", "Ge", "Ge", "Ti", "Ge", "Ge", "Ti", "Ge", "Ge"], "cartesian_positions_angstrom": [[1.512, 3.546, -15.025], [3.836, 2.246, -14.332], [-0.833, 2.251, -14.096], [1.49, 0.914, -12.887], [0.062, 3.609, -12.205], [3.006, 3.508, -12.196], [0.072, 1.738, -10.416], [-1.599, 4.402, -10.386], [-3.074, 1.851, -10.372], [3.084, 3.555, -9.797], [-0.0, 3.55, -9.796], [1.541, 0.89, -9.654], [3.08, 3.553, -7.895], [0.0, 3.552, -7.894], [1.539, 0.889, -7.816], [-1.528, 2.659, -7.245], [1.54, 2.676, -7.246], [-0.008, 5.323, -7.245], [-1.532, 2.662, -5.351], [-0.006, -0.003, -5.351], [1.539, 2.672, -5.351], [1.538, 0.889, -4.725], [-1.538, 0.889, -4.716], [0.0, 3.553, -4.716], [1.538, 0.888, -2.831], [-1.538, 0.888, -2.831], [0.0, 3.553, -2.831], [0.0, 1.776, -2.204], [1.538, 4.441, -2.204], [-1.538, 4.441, -2.204], [0.0, 1.776, -0.317], [1.538, 4.441, -0.317], [-1.538, 4.441, -0.317], [-1.538, 2.664, 0.307], [0.0, 0.0, 0.307], [1.538, 2.664, 0.307], [-1.538, 2.664, 2.2], [0.0, 0.0, 2.2], [1.538, 2.664, 2.2], [0.0, 1.776, 2.831], [1.538, 4.441, 2.831], [-1.538, 4.441, 2.831], [0.001, 1.777, 4.719], [1.54, 4.441, 4.722], [-1.536, 4.442, 4.719], [1.54, 0.892, 5.344], [-1.535, 0.887, 5.348], [0.0, 3.552, 5.344], [0.004, 3.556, 7.234], [1.54, 0.892, 7.233], [-1.531, 0.887, 7.24], [-1.542, 2.665, 7.847], [-4.598, 2.66, 7.856], [1.539, 2.675, 7.857], [-1.601, 2.668, 9.736], [0.022, 5.286, 9.76], [1.567, 2.704, 9.756], [3.125, 3.527, 10.35], [1.535, 0.935, 10.401], [-0.052, 3.533, 10.404], [-0.02, 1.843, 11.698], [-1.619, 4.256, 12.182], [-2.161, 1.511, 13.0], [-4.144, 2.961, 13.693], [0.614, 2.965, 14.405], [-1.731, 4.219, 15.013], [-1.688, 1.63, 15.756], [-4.024, 2.997, 16.429], [0.625, 3.004, 17.166], [-1.695, 4.319, 17.933], [-1.732, 1.652, 18.546], [-4.024, 3.022, 19.219], [0.603, 3.016, 20.054], [-1.718, 4.327, 20.812], [-1.698, 1.665, 21.32], [-4.026, 2.992, 22.178]]}}, {"contact_face": "(011)", "contact_strains_percent": [5.8, 0.2], "area_angstrom2": 32.8, "formula": "C36Ge16Si36Ti11", "electron_barrier_eV": 0.96, "hole_barrier_eV": 1.95, "interface_energy_J_per_m2": 1.69, "rough_electron_barrier_at_the_opposite_face_eV": 1.11, "k_mesh": [6, 4, 1], "largest_force_eV_per_angstrom": 0.096, "relaxation_settled": true, "thickest_mixed_layer_angstrom": 0.0, "contact_atoms": 27, "contact_atoms_over_3.6_angstrom_from_the_semiconductors": 18, "structure_from_the_learned_potential": {"lattice_angstrom": [[4.615, 2.664, 0.0], [-3.077, 5.329, 0.0], [3.158, -1.32, 36.412]], "species": ["Ti", "Ti", "Ge", "Ge", "Ge", "Ge", "Ti", "Ti", "Si", "Si", "Si", "Si", "C", "C", "C", "C", "Si", "Si", "Si", "Si", "C", "C", "C", "C", "Si", "Si", "Si", "Si", "C", "C", "C", "C", "Si", "Si", "Si", "Si", "C", "C", "C", "C", "Si", "Si", "Si", "Si", "C", "C", "C", "C", "Si", "Si", "Si", "Si", "C", "C", "C", "C", "Si", "Si", "Si", "Si", "C", "C", "C", "C", "Si", "Si", "Si", "Si", "C", "C", "C", "C", "Si", "Si", "Si", "Si", "C", "C", "C", "C", "Ti", "Ti", "Ti", "Ge", "Ge", "Ge", "Ge", "Ti", "Ti", "Ge", "Ge", "Ge", "Ge", "Ti", "Ti", "Ge", "Ge", "Ge", "Ge"], "cartesian_positions_angstrom": [[-0.443, 4.753, -15.08], [-0.05, 1.426, -15.09], [2.671, 1.887, -14.156], [2.441, 5.276, -14.136], [-2.003, 4.949, -12.893], [0.546, 2.865, -12.881], [0.749, 5.635, -12.324], [3.214, 3.505, -12.27], [-1.528, 4.489, -10.436], [0.047, 1.833, -10.391], [-0.033, 7.086, -10.352], [1.555, 4.392, -10.329], [1.552, 6.212, -9.814], [3.118, 3.547, -9.789], [-0.016, 3.574, -9.736], [1.521, 0.901, -9.722], [1.538, 6.213, -7.886], [3.09, 3.553, -7.876], [-0.008, 3.562, -7.856], [1.532, 0.889, -7.85], [1.541, 2.674, -7.259], [3.072, 5.326, -7.257], [1.536, 7.984, -7.252], [0.001, 5.337, -7.249], [-1.539, 2.664, -5.351], [0.002, 5.333, -5.348], [-0.0, -0.004, -5.348], [1.541, 2.668, -5.352], [1.54, 6.216, -4.721], [1.537, 0.89, -4.726], [3.079, 3.553, -4.724], [0.001, 3.554, -4.727], [1.538, 6.217, -2.831], [1.538, 0.888, -2.831], [3.077, 3.553, -2.831], [0.0, 3.553, -2.831], [0.0, 7.105, -2.204], [0.0, 1.776, -2.204], [1.538, 4.441, -2.204], [-1.538, 4.441, -2.204], [0.0, 7.105, -0.317], [0.0, 1.776, -0.317], [1.538, 4.441, -0.317], [-1.538, 4.441, -0.317], [-1.538, 2.664, 0.307], [0.0, 5.329, 0.307], [0.0, 0.0, 0.307], [1.538, 2.664, 0.307], [-1.538, 2.664, 2.2], [0.0, 5.329, 2.2], [0.0, 0.0, 2.2], [1.538, 2.664, 2.2], [0.0, 7.105, 2.831], [0.0, 1.776, 2.831], [1.538, 4.441, 2.831], [-1.538, 4.441, 2.831], [0.001, 7.104, 4.712], [-0.001, 1.774, 4.719], [1.535, 4.438, 4.715], [-1.537, 4.438, 4.72], [1.537, 6.213, 5.344], [1.545, 0.89, 5.347], [3.07, 3.55, 5.343], [0.0, 3.548, 5.358], [1.537, 6.212, 7.223], [3.066, 3.55, 7.224], [1.548, 0.896, 7.226], [-0.003, 3.539, 7.245], [0.008, 0.01, 7.799], [3.066, 5.317, 7.855], [-0.001, 5.318, 7.871], [1.536, 2.661, 7.897], [0.039, 0.027, 9.658], [3.024, 5.307, 9.749], [0.03, 5.282, 9.764], [1.527, 2.696, 9.817], [1.549, 6.291, 10.336], [3.116, 3.513, 10.398], [-1.526, 6.22, 10.443], [-0.068, 3.504, 10.446], [0.181, 7.008, 11.831], [-0.249, 1.703, 11.984], [-1.367, 4.565, 12.05], [1.66, 5.061, 13.07], [1.605, 1.626, 13.738], [1.543, 7.64, 14.036], [-0.387, 3.186, 14.156], [2.648, 3.579, 15.168], [0.052, 5.498, 15.245], [-1.854, 3.23, 16.319], [0.934, 1.251, 16.331], [0.563, 7.144, 17.192], [0.98, 3.764, 17.191], [3.832, 4.178, 18.235], [-1.162, 4.84, 18.229], [2.082, 1.849, 19.35], [1.713, 5.185, 19.336], [-0.107, 3.09, 20.211], [-2.875, 5.034, 20.215]]}, "structure_relaxed_in_r2scan": {"lattice_angstrom": [[4.615, 2.664, 0.0], [-3.077, 5.329, 0.0], [3.36, -1.135, 36.469]], "species": ["Ti", "Ti", "Ge", "Ge", "Ge", "Ge", "Ti", "Ti", "Si", "Si", "Si", "Si", "C", "C", "C", "C", "Si", "Si", "Si", "Si", "C", "C", "C", "C", "Si", "Si", "Si", "Si", "C", "C", "C", "C", "Si", "Si", "Si", "Si", "C", "C", "C", "C", "Si", "Si", "Si", "Si", "C", "C", "C", "C", "Si", "Si", "Si", "Si", "C", "C", "C", "C", "Si", "Si", "Si", "Si", "C", "C", "C", "C", "Si", "Si", "Si", "Si", "C", "C", "C", "C", "Si", "Si", "Si", "Si", "C", "C", "C", "C", "Ti", "Ti", "Ti", "Ge", "Ge", "Ge", "Ge", "Ti", "Ti", "Ge", "Ge", "Ge", "Ge", "Ti", "Ti", "Ge", "Ge", "Ge", "Ge"], "cartesian_positions_angstrom": [[-0.604, 4.62, -15.146], [-0.207, 1.283, -15.176], [2.515, 1.815, -14.289], [2.244, 5.136, -14.248], [-2.265, 4.766, -12.916], [0.404, 2.71, -13.003], [0.388, 5.342, -12.555], [3.129, 3.429, -12.322], [-1.52, 4.493, -10.41], [0.063, 1.825, -10.415], [0.024, 7.037, -10.403], [1.556, 4.487, -10.386], [1.595, 6.25, -9.718], [3.116, 3.553, -9.848], [0.016, 3.581, -9.752], [1.544, 0.913, -9.723], [1.567, 6.236, -7.852], [3.105, 3.561, -7.908], [0.016, 3.572, -7.87], [1.55, 0.906, -7.856], [1.564, 2.689, -7.256], [3.101, 5.331, -7.25], [1.552, 8.012, -7.238], [0.018, 5.347, -7.24], [-1.525, 2.667, -5.354], [0.011, 5.338, -5.351], [0.007, 0.012, -5.349], [1.554, 2.678, -5.357], [1.55, 6.224, -4.719], [1.546, 0.898, -4.72], [3.085, 3.56, -4.713], [0.01, 3.559, -4.721], [1.538, 6.217, -2.831], [1.538, 0.888, -2.831], [3.077, 3.553, -2.831], [0.0, 3.553, -2.831], [0.0, 7.105, -2.204], [0.0, 1.776, -2.204], [1.538, 4.441, -2.204], [-1.538, 4.441, -2.204], [0.0, 7.105, -0.317], [0.0, 1.776, -0.317], [1.538, 4.441, -0.317], [-1.538, 4.441, -0.317], [-1.538, 2.664, 0.307], [0.0, 5.329, 0.307], [0.0, 0.0, 0.307], [1.538, 2.664, 0.307], [-1.538, 2.664, 2.2], [0.0, 5.329, 2.2], [0.0, 0.0, 2.2], [1.538, 2.664, 2.2], [0.0, 7.105, 2.831], [0.0, 1.776, 2.831], [1.538, 4.441, 2.831], [-1.538, 4.441, 2.831], [-0.006, 7.105, 4.715], [-0.008, 1.774, 4.722], [1.528, 4.438, 4.718], [-1.544, 4.44, 4.723], [1.529, 6.214, 5.346], [1.538, 0.892, 5.347], [3.063, 3.55, 5.344], [-0.008, 3.549, 5.356], [1.523, 6.213, 7.233], [3.051, 3.551, 7.232], [1.531, 0.895, 7.235], [-0.017, 3.541, 7.249], [-0.008, 0.012, 7.81], [3.052, 5.319, 7.858], [-0.016, 5.319, 7.873], [1.52, 2.662, 7.895], [-0.003, 0.022, 9.677], [3.01, 5.303, 9.756], [0.004, 5.289, 9.773], [1.498, 2.68, 9.821], [1.518, 6.282, 10.328], [3.078, 3.51, 10.388], [-1.561, 6.209, 10.424], [-0.086, 3.503, 10.445], [0.149, 6.994, 11.862], [-0.338, 1.71, 12.047], [-1.395, 4.568, 11.992], [1.757, 4.99, 13.074], [1.592, 1.567, 13.793], [1.578, 7.541, 13.994], [-0.368, 3.228, 14.134], [2.797, 3.569, 15.178], [0.195, 5.511, 15.226], [-1.768, 3.253, 16.288], [1.045, 1.234, 16.332], [0.674, 7.135, 17.224], [1.082, 3.744, 17.176], [3.895, 4.211, 18.192], [-1.062, 4.861, 18.204], [2.147, 1.909, 19.31], [1.762, 5.241, 19.287], [-0.032, 3.12, 20.218], [-2.804, 5.061, 20.216]]}}], "notes_on_the_results": {"notes": ["the search could add or remove atoms at the chemical potentials given, as if from a reservoir, and the interface energy includes what that gained; had the two crystals been their only source, with pure elements left over, the same cells would give 1.95 J/m², or less if those elements reacted in turn"]}, "run_times": ["structure search with the learned potential PET-MAD, 4 runs (76 to 185 atoms): 454 to 1,613 s each on 16 vCPUs (AMD EPYC).", "r²SCAN relaxation in our DFT code, 2 runs (76 to 99 atoms): 139 to 146 s each on 16 vCPUs (Intel Xeon).", "r²SCAN single point in our DFT code (76 atoms): 111 s on 16 vCPUs (AMD EPYC).", "r²SCAN single point in our DFT code (99 atoms): 84 s on 16 vCPUs (AMD EPYC)."]}